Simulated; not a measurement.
{"formula": "BaSi7P10", "space_group": "P1", "property": "band gap's change with temperature", "method": {"name": "the non-adiabatic theory of Allen, Heine and Cardona, with r²SCAN's electrons and harmonic phonons from displaced atoms in a supercell, and a learned potential's thermal expansion", "program": "VASP 6.6.1, with our DFT code for the Born charges, the electronic permittivity and the expansion's effect on the gap; UPET 0.3.1 for the learned potentials; phonopy 4.13.0 to test the phonons; and our own scripts for the force constants, the longest polar waves, Fröhlich's estimate and the expansion", "known_error": "In our tests on tetrahedral group IV, III–V and II–VI semiconductors, 12 slopes near 300 K were typically 12% off measurement, mostly too gentle, and 15 zero-point shifts 40% off (most against the values in Miglio et al., arXiv:2011.12765), mostly too large in size, but other crystals may err far more: in LiH the method missed nearly all of the gap's measured fall from 0 to 300 K."}, "notes": ["Each shift, and each change of the cell, is from the static crystal, whose atoms are at rest. A band edge's shift is positive upward in energy. The edges' wave vectors are the ground state's, and a real or warm crystal may order its valleys otherwise. Excitons, spin–orbit coupling and the phonons' anharmonicity are left out.", "The thermal expansion is by the quasi-harmonic approximation to first order, in the learned potential PET-OMAD, on a structure that the potential relaxed and DFT didn't. Its strains are put on the cell that is given, and DFT gives their effect on the gap.", "Such potentials' expansions are typically 10 to 20% off measurement, and sometimes far more, and they often err on which axis expands more.", "The phonons were calculated in one supercell, of 144 atoms and with one wave vector for its electrons, and interpolated to a mesh of 12×12×12, with a correction for longer polar waves.", "The interpolation has the atoms' dipoles but not their quadrupoles, which overstates the piezoelectric coupling to sound, and can steepen the gap's fall by a few hundredths of a meV/K.", "Fröhlich's binding, αħω, is what the field of the polar phonons alone would give a carrier at its band edge, and is only for comparison. Its mass is the square of the mean of √m over directions and over the edge's bands, a polar phonon's energy from the edge.", "A band edge's k is in the reciprocal vectors of the cell that is given.", "The gap at 300 K is the ground state's gap plus the shift, so it has that gap's error."], "caution": "Some of these results are doubtful; see the notes after them.", "structure": {"cell": {"a": 6.218, "b": 8.157, "c": 8.203, "alpha": 106.8, "beta": 98.75, "gamma": 105.32}, "sites": [["Ba", "1a", -0.002, 0.0011, 0.0004], ["Si", "1a", 0.0407, 0.825, 0.4482], ["Si", "1a", 0.2354, 0.586, 0.0878], ["Si", "1a", 0.4145, 0.2986, 0.7394], ["Si", "1a", 0.4861, 0.6427, 0.5236], ["Si", "1a", 0.5692, 0.0114, 0.3634], ["Si", "1a", 0.6651, 0.3833, 0.1722], ["Si", "1a", 0.9463, 0.4645, 0.6196], ["P", "1a", 0.1008, 0.3566, 0.8182], ["P", "1a", 0.2087, 0.7265, 0.6459], ["P", "1a", 0.2784, 0.092, 0.4575], ["P", "1a", 0.3527, 0.4327, 0.2535], ["P", "1a", 0.4493, 0.8453, 0.0837], ["P", "1a", 0.5436, 0.1678, 0.9136], ["P", "1a", 0.6659, 0.554, 0.7262], ["P", "1a", 0.7554, 0.9069, 0.5576], ["P", "1a", 0.8352, 0.255, 0.3486], ["P", "1a", 0.9178, 0.6393, 0.1659]], "relaxed_in": "r²SCAN", "starting_structure": "a calculated one from the Open Quantum Materials Database"}, "values": {"slope_at_300_K_meV_per_K": -0.32, "zero_point_shift_meV": -75, "shift_at_300_K_meV": -135, "change_from_0_to_300_K_meV": -60, "band_gap_at_300_K_in_r²SCAN_eV": 0.87, "by_vibrations_at_a_fixed_lattice": {"slope_at_300_K_meV_per_K": -0.37, "zero_point_shift_meV": -89, "shift_at_300_K_meV": -160}, "by_thermal_expansion": {"slope_at_300_K_meV_per_K": 0.05, "zero_point_shift_meV": 14, "shift_at_300_K_meV": 24}, "valence_edge_at_a_fixed_lattice": {"at": "the zone-boundary point k = (0.5, −0.5, 0.5)", "slope_at_300_K_meV_per_K": 0.23, "zero_point_shift_meV": 48, "shift_at_300_K_meV": 94}, "conduction_edge_at_a_fixed_lattice": {"at": "the zone-boundary point k = (0, 0, 0.5)", "slope_at_300_K_meV_per_K": -0.14, "zero_point_shift_meV": -40, "shift_at_300_K_meV": -65}, "frohlich_coupling": {"hole": 0.9, "electron": 0.46}, "frohlich_binding_meV": {"hole": 22, "electron": 11}, "frohlich_mass_m_e": {"hole": 1.7, "electron": 0.43}, "mean_electronic_permittivity": 10.0, "mean_static_permittivity": 13.7, "mean_polar_phonon_meV": 24, "mean_phonon_meV": 37, "rms_displacement_along_one_axis_pm": {"Si": {"0 K": 4.9, "300 K": 8.2}, "P": {"0 K": 5.0, "300 K": 8.5}, "Ba": {"0 K": 4.5, "300 K": 12.1}}, "volume_change_in_a_learned_potential_percent": {"0 K": 0.43, "300 K": 0.75}, "axes_change_at_300_K_in_a_learned_potential_percent": {"a": 0.22, "b": 0.6, "c": 0.06}}, "ground_state": {"method": "r²SCAN", "program": "our DFT code", "energy_above_hull_meV_per_atom": 0, "band_gap_eV": 1.01, "magnetic_order": "none"}, "notes_on_the_results": {"notes": ["A second learned potential, PET-MAD, gives its own expansion, likewise of a structure that it relaxed, which moves the gap by +15 meV at 0 K and +25 meV at 300 K, with a slope of +0.054 meV/K.", "Halving that mesh moves the shifts at 0 and 300 K by 5 and 1 meV, and the slope by 0.02 meV/K.", "Another valley lies close to the valence edge, and may shift differently.", "In a first supercell, of 72 atoms, a phonon branch came out imaginary or nearly so between the calculated wave vectors, so the run was repeated in one of 144 atoms, whose result this is.", "In the first supercell the gap's shifts at a fixed lattice, at 0 and 300 K, were −89 and −164 meV, with a slope of −0.383 meV/K, and may be far off.", "In VASP's runs for the vibrations, the gap between the wave vectors of the ground state's edges is 1.02 eV before any shift.", "The remaining notes are on the crystal's structure and ground state.", "At its size, the gap in r²SCAN is typically 20 to 40% too narrow, by our tests, and can be under half the real one."]}, "run_times": {"this_property": ["Our DFT code, r²SCAN single point, 8 runs (18 atoms): from 10 s (80 k-points) to 21 s (120 k-points) on 16 vCPUs (AMD EPYC), summing to 2.0 min.", "Our DFT code, r²SCAN DFPT permittivity and Born charges with their ground state (18 atoms, 80 k-points, further k-points of its own for the field's response): 85 s on 16 vCPUs (AMD EPYC).", "The learned potential PET-OMAD, relaxation, and quasi-harmonic phonons in supercells (18-atom unit cell): 2.9 min on 16 vCPUs (AMD EPYC).", "Our DFT code, r²SCAN single point with band energies, 7 runs (18 atoms, 36 k-points, bands at 77 k-points): 13 to 21 s each on 16 vCPUs (AMD EPYC), summing to 1.9 min.", "The learned potential PET-MAD, relaxation, and quasi-harmonic phonons in supercells (18-atom unit cell): 3.2 min on 16 vCPUs (AMD EPYC).", "Our DFT code, r²SCAN single point with band energies, 6 runs (18 atoms, 36 k-points): from 8 s (bands at 22 k-points) to 16 s (bands at 44 k-points) on 16 vCPUs (AMD EPYC), summing to 71 s."]}}